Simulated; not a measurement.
{"material": "amorphous Ga₂Zn₂O₅ on monolayer MoS₂", "family": "amorphous insulators on monolayer channels", "design": {"channel": "MoS2", "host": "Ga", "guest": "Zn", "share": 0.5, "nitrogen": 0}, "what": "one periodic stack of amorphous Ga₂Zn₂O₅ and monolayer MoS₂, with two interfaces", "formula": "Ga32Mo12Zn32H8O84S24", "method": "A stack is periodic, with one perfect trigonal prismatic sheet of 12 formula units between the two faces of a film of the insulator. The film was melted and quenched alone by the learned potential PET-MAD, with every mass set to 25 u, and four hydrogens on each face, which extra anions balance (two H₂O in an oxide). Restraints kept it within 21 Å, the anions apart, and each hydrogen on an anion near its face. That potential, with D3's dispersion, laid the sheet on the film and set the stack's height. Then r²SCAN+rVV10 relaxed its atoms for up to about eight steps at Γ, and r²SCAN at one other k-point lined up the sheet and the film's middle by the potentials at their atoms. The insulator's edges are medians over 6 cells of the glass alone, which PET-MAD quenched and r²SCAN relaxed. They are from PBE0 with 1/ε∞ of exact exchange, in one snapshot of PET-MAD's zero-point and 300 K vibrations. The sheet is cut from the 2H crystal, as r²SCAN+rVV10 relaxes that. Its edges are the free sheet's in HSE06, each moved as spin–orbit coupling moves r²SCAN's. The code is our DFT code, but for the crystal, the spin–orbit shifts and the glass's ε∞, which are VASP's.", "check_against_measurements": {"summary": "This method failed its check, against 20 barriers for holes by photoemission on MoS₂ and WS₂ of one or more layers. A change of insulator was 1.31 eV off (root mean square), where 0.5 was allowed and predicting no change gives 1.28. The values were 1.0 eV off, and the worst, one each of TiO₂ and ZnO, 2.5 eV. Three changes of channel on silica were 0.95 eV off, against 0.57. Six conduction edges by internal photoemission were from 0.4 eV too low to 1.4 eV too high. These figures are from before hydrogen was tethered to the anions in the melt. The channel's gap, which the barrier for electrons subtracts, is unchecked, as are the density, the permittivity and the bonds.", "properties": {}}, "caveats": ["The barriers rest on the dipoles of the film's faces, which the potential and the assumed amount of hydrogen set, and the standard errors leave that out. The potential feels no long-range field, and nothing keeps a film unpolarised. So a stack's barriers are for the film's middle, between faces whose own can differ by 2 eV. An insulator that is grown on a sheet may meet it quite differently, and its screening of the sheet's gap isn't included.", "A stack has a gap if r²SCAN gives it over 0.3 eV at its one k-point. The others are averaged in, and the mean is unsound if they are the majority.", "By our own rule, a cell is partly crystallised if its cations' strongest Bragg peak is over half a perfect crystal's. Glassy ones have 0.15 to 0.4 of it, and some lie between.", "The hybrid's gaps of these glasses can miss those of real films by about 2 eV either way. Silica's is 9.9 eV against a measured 8.9 (Afanas'ev and Stesmans, 2000).", "The quick quench leaves defects in some films, such as molecules of water, or silicon with under four anions."], "against_photoemission": "This very pair wasn't compared. In the check's ZnO on multilayer MoS₂, the barrier for holes is 2.50 eV below one group's measured value. This design may miss by another amount.", "this_stack": {"electron_barrier_ev": 1.08, "hole_barrier_ev": 0.688, "r2scan_gap_at_one_k_point_ev": 1.271}, "mean_of_all_stacks": {"electron_barrier_ev": 0.514, "hole_barrier_ev": 1.256, "percent_with_a_gap": 100.0}, "partly_crystallised": false, "strongest_bragg_peak_of_the_cations": 0.241, "closest_pair_across_without_hydrogen": {"atoms": "S–Zn", "angstrom": 2.58}, "hydrogens_on_no_anion": 0, "oxygens_with_two_or_more_hydrogens": 0, "quench_ps": 15.6, "structure_from_learned_potential": {"lattice_angstrom": [[11.0, 0.0, 0.0], [-5.5, 9.526, 0.0], [0.0, 0.0, 26.149]], "sites_fractional": [["Mo", 0.1618, 0.6566, 0.0527], ["S", 0.8304, 0.3248, 0.9928], ["S", 0.8269, 0.3235, 0.112], ["Mo", 0.3259, 0.9884, 0.0512], ["S", 0.994, 0.659, 0.9943], ["S", 0.9946, 0.6568, 0.1124], ["Mo", 0.1611, 0.1559, 0.0528], ["S", 0.831, 0.8258, 0.9936], ["S", 0.8269, 0.8234, 0.1118], ["Mo", 0.3279, 0.4879, 0.0527], ["S", 0.9954, 0.1572, 0.9934], ["S", 0.995, 0.1565, 0.1127], ["Mo", 0.4942, 0.8247, 0.0514], ["S", 0.1626, 0.4873, 0.9943], ["S", 0.163, 0.4904, 0.1126], ["Mo", 0.4945, 0.3231, 0.0514], ["S", 0.1596, 0.99, 0.9929], ["S", 0.1627, 0.9907, 0.1122], ["Mo", 0.6627, 0.6571, 0.0514], ["S", 0.3261, 0.3215, 0.9927], ["S", 0.3292, 0.3226, 0.1119], ["Mo", 0.8289, 0.9909, 0.0525], ["S", 0.4932, 0.6563, 0.9923], ["S", 0.4957, 0.6575, 0.1108], ["Mo", 0.663, 0.1573, 0.0512], ["S", 0.3262, 0.8224, 0.992], ["S", 0.3276, 0.8244, 0.1111], ["Mo", 0.8277, 0.4897, 0.0524], ["S", 0.4945, 0.1561, 0.9918], ["S", 0.4942, 0.1541, 0.109], ["Mo", 0.9955, 0.8252, 0.0532], ["S", 0.6623, 0.49, 0.992], ["S", 0.661, 0.4906, 0.1113], ["Mo", 0.9947, 0.3226, 0.0533], ["S", 0.6631, 0.9907, 0.9921], ["S", 0.662, 0.9917, 0.1107], ["O", 0.7966, 0.9076, 0.3914], ["O", 0.9716, 0.3133, 0.6346], ["O", 0.7173, 0.9563, 0.2877], ["Ga", 0.7132, 0.6715, 0.5251], ["Ga", 0.9969, 0.9783, 0.3848], ["O", 0.3837, 0.0944, 0.3838], ["O", 0.4038, 0.736, 0.7536], ["O", 0.2568, 0.4154, 0.6082], ["Ga", 0.6406, 0.0447, 0.6149], ["O", 0.6158, 0.6326, 0.7858], ["O", 0.4326, 0.007, 0.7861], ["Ga", 0.0026, 0.8345, 0.4715], ["Zn", 0.46, 0.3295, 0.7293], ["Zn", 0.927, 0.3002, 0.5531], ["O", 0.0177, 0.213, 0.7431], ["O", 0.1493, 0.0064, 0.7657], ["O", 0.2595, 0.4094, 0.4593], ["Zn", 0.639, 0.5458, 0.8492], ["O", 0.6892, 0.7298, 0.8814], ["Ga", 0.7459, 0.5163, 0.6094], ["Zn", 0.3596, 0.8417, 0.4639], ["O", 0.0455, 0.8253, 0.4041], ["O", 0.3428, 0.0187, 0.6009], ["Ga", 0.8585, 0.3186, 0.4028], ["Ga", 0.7569, 0.8111, 0.2942], ["O", 0.5479, 0.3868, 0.6057], ["Ga", 0.3069, 0.3467, 0.8377], ["O", 0.0304, 0.481, 0.5207], ["O", 0.7246, 0.2003, 0.5647], ["O", 0.0462, 0.7752, 0.8477], ["Zn", 0.4505, 0.5038, 0.6265], ["Zn", 0.1287, 0.3545, 0.2386], ["Ga", 0.415, 0.5021, 0.2967], ["Zn", 0.5054, 0.2035, 0.4386], ["O", 0.1241, 0.8314, 0.5173], ["O", 0.0419, 0.5225, 0.8036], ["O", 0.6972, 0.8016, 0.7106], ["Zn", 0.1402, 0.2151, 0.4779], ["Ga", 0.3046, 0.8561, 0.6348], ["O", 0.1999, 0.6563, 0.4167], ["O", 0.1734, 0.8394, 0.6817], ["Zn", 0.2835, 0.0241, 0.5325], ["Zn", 0.4547, 0.5007, 0.4571], ["O", 0.5336, 0.0773, 0.2916], ["O", 0.3225, 0.4054, 0.234], ["O", 0.4967, 0.9054, 0.4023], ["O", 0.6498, 0.1876, 0.6623], ["Ga", 0.8315, 0.3308, 0.669], ["Zn", 0.1257, 0.3434, 0.3699], ["O", 0.8358, 0.7599, 0.2394], ["O", 0.9187, 0.6681, 0.7444], ["O", 0.1345, 0.1668, 0.3745], ["O", 0.3811, 0.8116, 0.3139], ["O", 0.0738, 0.5501, 0.9008], ["O", 0.7837, 0.553, 0.5413], ["Ga", 0.468, 0.8642, 0.8069], ["Zn", 0.3022, 0.1824, 0.3452], ["O", 0.5219, 0.579, 0.5306], ["Ga", 0.3202, 0.0769, 0.805], ["O", 0.4782, 0.8245, 0.21], ["O", 0.5286, 0.7099, 0.6234], ["O", 0.7187, 0.0065, 0.4782], ["Zn", 0.4946, 0.6718, 0.8944], ["O", 0.7972, 0.8379, 0.5596], ["O", 0.9009, 0.9142, 0.7953], ["Ga", 0.8475, 0.157, 0.3001], ["O", 0.5507, 0.6751, 0.2716], ["O", 0.1331, 0.5272, 0.7027], ["O", 0.2366, 0.4426, 0.7996], ["O", 0.4455, 0.4758, 0.8774], ["O", 0.2509, 0.0404, 0.8706], ["O", 0.8812, 0.5013, 0.4139], ["Zn", 0.6476, 0.2711, 0.2648], ["Ga", 0.0424, 0.098, 0.7857], ["Zn", 0.4648, 0.3616, 0.5352], ["O", 0.013, 0.0071, 0.4621], ["O", 0.5275, 0.2891, 0.2121], ["O", 0.2834, 0.5186, 0.335], ["O", 0.2793, 0.1995, 0.5316], ["Zn", 0.4062, 0.5658, 0.7607], ["O", 0.6562, 0.9476, 0.8074], ["O", 0.8841, 0.5053, 0.6435], ["O", 0.7038, 0.2489, 0.4556], ["O", 0.3925, 0.2688, 0.7991], ["Zn", 0.2127, 0.6474, 0.2903], ["O", 0.7469, 0.6613, 0.6455], ["Ga", 0.6232, 0.0859, 0.5098], ["O", 0.5477, 0.385, 0.4667], ["Ga", 0.1547, 0.4857, 0.6363], ["O", 0.438, 0.0379, 0.4872], ["O", 0.0983, 0.0982, 0.6471], ["Zn", 0.96, 0.14, 0.6683], ["O", 0.3081, 0.6815, 0.5059], ["O", 0.2578, 0.0999, 0.2706], ["Ga", 0.0535, 0.3991, 0.7564], ["Zn", 0.1902, 0.0212, 0.6825], ["Ga", 0.438, 0.9868, 0.3505], ["O", 0.0096, 0.1772, 0.2673], ["Zn", 0.5063, 0.7774, 0.6909], ["Zn", 0.479, 0.197, 0.6292], ["O", 0.5432, 0.9302, 0.5603], ["O", 0.7604, 0.1415, 0.3673], ["O", 0.5263, 0.6592, 0.4136], ["Ga", 0.6675, 0.6135, 0.7134], ["Ga", 0.8133, 0.4761, 0.7663], ["Zn", 0.8687, 0.0049, 0.5164], ["O", 0.966, 0.3546, 0.3344], ["Ga", 0.6937, 0.9901, 0.4098], ["O", 0.4813, 0.9268, 0.665], ["O", 0.0174, 0.334, 0.4323], ["O", 0.7244, 0.6609, 0.3384], ["O", 0.4621, 0.4969, 0.7021], ["O", 0.3873, 0.7443, 0.8631], ["O", 0.7781, 0.0065, 0.6387], ["O", 0.9523, 0.9066, 0.3174], ["Ga", 0.5394, 0.9208, 0.2691], ["O", 0.8596, 0.3483, 0.7393], ["Zn", 0.1616, 0.2131, 0.5873], ["Ga", 0.0042, 0.8214, 0.7866], ["O", 0.1011, 0.5104, 0.2401], ["O", 0.8073, 0.2466, 0.2491], ["Zn", 0.2166, 0.5879, 0.8415], ["Ga", 0.156, 0.5016, 0.4679], ["O", 0.7858, 0.4654, 0.2759], ["Ga", 0.3767, 0.2738, 0.2472], ["O", 0.1306, 0.1806, 0.8489], ["Ga", 0.7104, 0.8315, 0.7835], ["O", 0.8024, 0.71, 0.4618], ["Ga", 0.7303, 0.82, 0.6279], ["Zn", 0.7608, 0.4484, 0.4761], ["Ga", 0.9689, 0.5875, 0.855], ["Ga", 0.7096, 0.7143, 0.402], ["O", 0.6653, 0.4433, 0.7255], ["Zn", 0.8749, 0.6559, 0.2978], ["O", 0.2168, 0.6714, 0.6098], ["O", 0.7809, 0.4906, 0.8361], ["Zn", 0.3839, 0.6895, 0.38], ["Zn", 0.0692, 0.0454, 0.2715], ["Zn", 0.1345, 0.6712, 0.5431], ["Zn", 0.0395, 0.6476, 0.6901], ["Ga", 0.0417, 0.6554, 0.3879], ["O", 0.0124, 0.1871, 0.5384], ["Zn", 0.5053, 0.0659, 0.7173], ["O", 0.4481, 0.3593, 0.3128], ["O", 0.0467, 0.6516, 0.318], ["O", 0.3916, 0.1526, 0.6977], ["Zn", 0.4565, 0.7247, 0.5547], ["Ga", 0.9325, 0.4344, 0.2756], ["H", 0.5414, 0.8723, 0.182], ["H", 0.5186, 0.6997, 0.2402], ["H", 0.7681, 0.6909, 0.2163], ["H", 0.5011, 0.2194, 0.1853], ["H", 0.1612, 0.1135, 0.8641], ["H", 0.1112, 0.6172, 0.9283], ["H", 0.1846, 0.9395, 0.8735], ["H", 0.7569, 0.7758, 0.9083]]}, "structure_after_r2scan": {"lattice_angstrom": [[11.0, 0.0, 0.0], [-5.5, 9.526, 0.0], [0.0, 0.0, 26.149]], "sites_fractional": [["Mo", 0.1586, 0.6413, 0.0522], ["S", 0.8279, 0.3112, 0.9916], ["S", 0.8246, 0.3086, 0.1115], ["Mo", 0.3244, 0.9746, 0.0507], ["S", 0.9911, 0.644, 0.9937], ["S", 0.9918, 0.6412, 0.1125], ["Mo", 0.1592, 0.1423, 0.0519], ["S", 0.829, 0.8109, 0.9928], ["S", 0.8241, 0.809, 0.1118], ["Mo", 0.3256, 0.4746, 0.052], ["S", 0.993, 0.1431, 0.9921], ["S", 0.9927, 0.1423, 0.112], ["Mo", 0.4916, 0.81, 0.0509], ["S", 0.1597, 0.4739, 0.9931], ["S", 0.1597, 0.4748, 0.1123], ["Mo", 0.4924, 0.3094, 0.0508], ["S", 0.1567, 0.9748, 0.9922], ["S", 0.1609, 0.9768, 0.112], ["Mo", 0.6596, 0.643, 0.0509], ["S", 0.3244, 0.308, 0.9917], ["S", 0.3269, 0.3085, 0.1114], ["Mo", 0.8265, 0.9764, 0.0516], ["S", 0.491, 0.6428, 0.9916], ["S", 0.493, 0.6436, 0.1108], ["Mo", 0.6601, 0.1435, 0.0505], ["S", 0.3233, 0.8076, 0.9914], ["S", 0.3251, 0.8094, 0.1109], ["Mo", 0.8249, 0.4756, 0.052], ["S", 0.4919, 0.1423, 0.9908], ["S", 0.4921, 0.1406, 0.1091], ["Mo", 0.9927, 0.8099, 0.0531], ["S", 0.6597, 0.4762, 0.9912], ["S", 0.658, 0.4763, 0.1111], ["Mo", 0.9925, 0.309, 0.0522], ["S", 0.6601, 0.976, 0.9911], ["S", 0.6598, 0.9776, 0.11], ["O", 0.7956, 0.912, 0.3914], ["O", 0.9721, 0.3168, 0.6348], ["O", 0.7158, 0.9608, 0.2878], ["Ga", 0.7134, 0.6745, 0.5251], ["Ga", 0.9956, 0.9817, 0.385], ["O", 0.3842, 0.0993, 0.3842], ["O", 0.4082, 0.7396, 0.7551], ["O", 0.2574, 0.4179, 0.6088], ["Ga", 0.6401, 0.0466, 0.6153], ["O", 0.62, 0.6358, 0.7863], ["O", 0.4372, 0.0114, 0.7867], ["Ga", 0.0027, 0.8386, 0.4714], ["Zn", 0.4603, 0.3323, 0.7293], ["Zn", 0.9264, 0.3037, 0.553], ["O", 0.0208, 0.2159, 0.7434], ["O", 0.1533, 0.0107, 0.7662], ["O", 0.2588, 0.4122, 0.4608], ["Zn", 0.6444, 0.5476, 0.849], ["O", 0.6933, 0.731, 0.8819], ["Ga", 0.7465, 0.5191, 0.6094], ["Zn", 0.3568, 0.8443, 0.4635], ["O", 0.0452, 0.8293, 0.404], ["O", 0.341, 0.021, 0.6018], ["Ga", 0.857, 0.3229, 0.4026], ["Ga", 0.756, 0.8161, 0.2946], ["O", 0.5484, 0.3899, 0.6057], ["Ga", 0.3115, 0.3494, 0.8384], ["O", 0.0285, 0.4842, 0.5204], ["O", 0.7238, 0.2016, 0.5651], ["O", 0.0487, 0.7784, 0.8473], ["Zn", 0.4517, 0.5072, 0.6262], ["Zn", 0.1286, 0.3609, 0.2405], ["Ga", 0.4139, 0.5064, 0.2965], ["Zn", 0.5063, 0.2077, 0.4393], ["O", 0.1234, 0.8346, 0.5173], ["O", 0.0473, 0.5236, 0.8041], ["O", 0.699, 0.8047, 0.7109], ["Zn", 0.1412, 0.2185, 0.4792], ["Ga", 0.3045, 0.8583, 0.6353], ["O", 0.1998, 0.6613, 0.4166], ["O", 0.1754, 0.8419, 0.6833], ["Zn", 0.2837, 0.0269, 0.5329], ["Zn", 0.4541, 0.5042, 0.4568], ["O", 0.5326, 0.0819, 0.2916], ["O", 0.3215, 0.4082, 0.2336], ["O", 0.4956, 0.9091, 0.4025], ["O", 0.6496, 0.1901, 0.6627], ["Ga", 0.8311, 0.3331, 0.669], ["Zn", 0.1226, 0.3462, 0.3689], ["O", 0.8291, 0.7607, 0.239], ["O", 0.9198, 0.6699, 0.7447], ["O", 0.1315, 0.1695, 0.3725], ["O", 0.3796, 0.8157, 0.3138], ["O", 0.0898, 0.5678, 0.9011], ["O", 0.7841, 0.5563, 0.5413], ["Ga", 0.4736, 0.8702, 0.8077], ["Zn", 0.3019, 0.1859, 0.3455], ["O", 0.5222, 0.5828, 0.5309], ["Ga", 0.3237, 0.0799, 0.8056], ["O", 0.4804, 0.8329, 0.2091], ["O", 0.5293, 0.7131, 0.6238], ["O", 0.7179, 0.0096, 0.4785], ["Zn", 0.4987, 0.6727, 0.8934], ["O", 0.7978, 0.8411, 0.5598], ["O", 0.9041, 0.9172, 0.7955], ["Ga", 0.8451, 0.1618, 0.3001], ["O", 0.5481, 0.6792, 0.2716], ["O", 0.1366, 0.5303, 0.703], ["O", 0.2423, 0.445, 0.8001], ["O", 0.4506, 0.4775, 0.8786], ["O", 0.255, 0.0416, 0.8713], ["O", 0.8794, 0.5055, 0.4134], ["Zn", 0.647, 0.2757, 0.2639], ["Ga", 0.0458, 0.1008, 0.7859], ["Zn", 0.4651, 0.3655, 0.5352], ["O", 0.0139, 0.0119, 0.462], ["O", 0.5175, 0.2774, 0.2104], ["O", 0.2803, 0.5213, 0.3343], ["O", 0.2799, 0.2026, 0.5323], ["Zn", 0.411, 0.5691, 0.7612], ["O", 0.6615, 0.951, 0.8088], ["O", 0.884, 0.508, 0.644], ["O", 0.7042, 0.2531, 0.4561], ["O", 0.3966, 0.2718, 0.7998], ["Zn", 0.2102, 0.6507, 0.291], ["O", 0.7481, 0.6641, 0.6456], ["Ga", 0.6213, 0.087, 0.5104], ["O", 0.5476, 0.3895, 0.4668], ["Ga", 0.1549, 0.4883, 0.6363], ["O", 0.4374, 0.0406, 0.4875], ["O", 0.0966, 0.0989, 0.6472], ["Zn", 0.9597, 0.1427, 0.6683], ["O", 0.307, 0.6844, 0.5059], ["O", 0.2568, 0.1017, 0.2705], ["Ga", 0.0549, 0.4009, 0.756], ["Zn", 0.1903, 0.0232, 0.682], ["Ga", 0.4389, 0.9921, 0.3508], ["O", 0.0078, 0.182, 0.2675], ["Zn", 0.507, 0.7798, 0.6913], ["Zn", 0.4794, 0.2002, 0.6295], ["O", 0.5409, 0.9319, 0.5609], ["O", 0.7581, 0.1454, 0.3673], ["O", 0.5244, 0.6624, 0.413], ["Ga", 0.6701, 0.6161, 0.7134], ["Ga", 0.8137, 0.4778, 0.7665], ["Zn", 0.8687, 0.0083, 0.5163], ["O", 0.9628, 0.3595, 0.3336], ["Ga", 0.6928, 0.9944, 0.4101], ["O", 0.4808, 0.9285, 0.6656], ["O", 0.0175, 0.34, 0.4313], ["O", 0.7216, 0.6641, 0.3384], ["O", 0.4656, 0.5011, 0.7021], ["O", 0.393, 0.7486, 0.8638], ["O", 0.7775, 0.0087, 0.6391], ["O", 0.9502, 0.9086, 0.3177], ["Ga", 0.5375, 0.9244, 0.2694], ["O", 0.8623, 0.3523, 0.7392], ["Zn", 0.1619, 0.2157, 0.5877], ["Ga", 0.0077, 0.825, 0.786], ["O", 0.1002, 0.5163, 0.2394], ["O", 0.8066, 0.2512, 0.2483], ["Zn", 0.2243, 0.592, 0.84], ["Ga", 0.1558, 0.5052, 0.468], ["O", 0.7833, 0.4718, 0.2727], ["Ga", 0.3747, 0.2763, 0.2475], ["O", 0.1339, 0.1839, 0.8495], ["Ga", 0.7141, 0.8351, 0.7831], ["O", 0.8019, 0.715, 0.4618], ["Ga", 0.7308, 0.8228, 0.6278], ["Zn", 0.7617, 0.4523, 0.4763], ["Ga", 0.9755, 0.5911, 0.8544], ["Ga", 0.7082, 0.7186, 0.4021], ["O", 0.6659, 0.4451, 0.7261], ["Zn", 0.8735, 0.6604, 0.2984], ["O", 0.2145, 0.6736, 0.6103], ["O", 0.7861, 0.4932, 0.8368], ["Zn", 0.3826, 0.6933, 0.3797], ["Zn", 0.0699, 0.0532, 0.274], ["Zn", 0.1341, 0.6745, 0.5431], ["Zn", 0.0406, 0.6499, 0.6898], ["Ga", 0.0407, 0.6593, 0.388], ["O", 0.0119, 0.1899, 0.539], ["Zn", 0.5044, 0.0684, 0.7172], ["O", 0.4467, 0.363, 0.3125], ["O", 0.0439, 0.6543, 0.318], ["O", 0.3915, 0.1554, 0.6981], ["Zn", 0.4563, 0.7266, 0.5545], ["Ga", 0.9304, 0.4402, 0.2747], ["H", 0.5532, 0.8778, 0.1836], ["H", 0.5154, 0.7033, 0.2403], ["H", 0.7572, 0.686, 0.2188], ["H", 0.4794, 0.1886, 0.1925], ["H", 0.1621, 0.1165, 0.8651], ["H", 0.1399, 0.6505, 0.9222], ["H", 0.187, 0.9408, 0.8735], ["H", 0.7671, 0.785, 0.906]]}, "definitions": "The barrier for holes is the channel's valence edge less the insulator's, and that for electrons is the insulator's conduction edge less the channel's. By our own rule, the glass's valence edge passes over one filled level for every 20 anions, which in oxides usually puts it 0.2 to 0.7 eV under the highest, and with nitrogen can put it further. Its conduction edge passes over up to as many empty levels that are spread over fewer than ten atoms.", "run_times": ["r²SCAN and HSE06 on the channel in our DFT code, 2 runs (3 to 12 atoms): 8 to 30 s each on 16 vCPUs (AMD EPYC, Intel Xeon).", "melt, quench and vibrations of the glass with PET-MAD, 6 runs (135 atoms): 3,164 to 4,138 s each on 4 vCPUs (AMD EPYC).", "r²SCAN relaxation of the glass in our DFT code, 6 runs (135 atoms): 243 to 547 s each on 16 vCPUs (AMD EPYC, Intel Xeon).", "levels of the glass in our DFT code, once with HSE06 and twice with dielectric-dependent PBE0, 6 runs (135 atoms): 527 to 1,126 s each on 16 vCPUs (AMD EPYC, Intel Xeon).", "melt and quench of the film with PET-MAD, 16 runs (156 atoms): 2,494 to 3,147 s each on 4 vCPUs (AMD EPYC, Intel Xeon).", "relaxation of the sheet on the film with PET-MAD and D3, 16 runs (192 atoms): 494 to 1,355 s each on 4 vCPUs (AMD EPYC, Intel Xeon).", "r²SCAN+rVV10 relaxation of the stack in our DFT code, 16 runs (192 atoms): 72 to 145 s each on 16 vCPUs (AMD EPYC, Intel Xeon)."]}